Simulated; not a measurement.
{"material": "amorphous La₂Hf₂O₇", "defect": "Si in place of Hf", "method": "These results are calculated by density functional theory, in the hybrid HSE06 unless a key names another functional. The film is modelled by 6 periodic cells, with no surface, which were chosen from 8 for a low energy and a wide gap. First the learned potential PET-MAD-S 1.6 quenched them from the melt at about 80 K/ps, with springs to keep hot anions from pairing. r²SCAN then aged each by keeping whichever of over 100 local disturbances lowered it, and r²SCAN+rVV10 relaxed it to zero stress. Plain r²SCAN then relaxed its atoms once more. Each site is a random Hf atom of a cell. The film only relaxes about the defect, and isn't melted or annealed with it, so an impurity that was there during growth may be bonded otherwise. Our plane-wave PAW DFT code relaxed each charge at fixed volume and spin, first in r²SCAN (500 eV) from distorted starts and from the neighbouring charges' structures, and then in HSE06 (450 eV) from the best of those, at Γ. Spin–orbit coupling and zero-point motion are left out. Charged cells have Kumagai and Oba's correction, and vertical levels that of Gake et al., both in our own code, with the film's dielectric constants from perturbation theory in r²SCAN, at Γ in one to three of its cells.", "known_error": "In our tests, mostly on vacancies, H and main-group guests in oxides and nitrides, a site's thermodynamic level in HSE06 moved by 0.05 eV in VASP at the same structures (root mean square), by 0.2 in a cell four times as large, and by 0.2 with 60% more starts, which moved a mean of six sites by 0.1. Most hardly moved, and a few by 1 eV or more. Those starts moved HSE06's vertical levels by 0.4 eV, and formation energies in both HSE06 and r²SCAN by 0.2, apart from two sites in Si₃N₄. Where we compared them, HSE06's gaps of such cells lay from about 1.5 eV under measured ones (SiO₂ and AlN) to about 1 over (Nb₂O₅), so whether a level near an edge is in a real film's gap isn't settled.", "check_against_measurements": "In HSE06, eleven vertical levels in amorphous oxides were 0.9 eV from measured absorption, photoemission and detrapping energies (root mean square), which misses our bar of 0.6, though an absorption also has the attraction that these leave out. The error in a change was 1.2 eV, against 2.1 for predicting none. HSE06's thermodynamic levels in two silicate glasses failed against redox potentials in melts: under 80% of pairs were in order, and changes were worse than predicting none. A melt compensates each charge and these cells don't, and the errors follow the defect's charge, by about 1 eV for each unit.", "definitions": "A level is the Fermi level at which two relaxed charges are equal in energy, whatever barrier lies between them. A vertical level keeps the atoms of its first charge, and has no attraction between electron and hole. Each method's edges are its own highest filled and lowest empty levels of the same cell with nothing added. They can be tail states, and they and the film's own traps can lie on the miscoordinated atoms that a fast quench leaves. U is the level at which a charge gains an electron less that at which it loses one. It is given only at sites where every carrier is on or beside the defect, and the spin on the Si changes in both steps with no bond between anions made or broken, so its mean needn't be the difference of the mean levels. A carrier counts as spread if under about half of it lies in a sphere of 15 atoms' volume. So small a cell can't hold a shallow, hydrogen-like state. A state with no unpaired electron is spin-restricted. Each method has its own state of each charge, which is the lowest that it found, except that one with a spread carrier has to be 0.7 eV lower to count, and one with a carrier trapped elsewhere 0.5 eV. Charges that weren't tried can be lower, as the film itself can trap further carriers. A bond is any contact within 0.45 Å of the covalent radii's sum that no third atom bridges at over 80°. Formation energies have the Fermi level at the method's own valence edge, and exchange atoms with Si and hcp Hf. They leave out what the glass itself gained, where undoing the defect shows a gain. If the Si held all the change, its formal valence would be the charge plus 4. An atom's spin or share is that in its Voronoi cell.", "charges_tried": ["+1", "0", "−1", "−2"], "site": "5 of 6", "place_angstrom": [1.85, 5.92, 2.36], "bonds_of_the_Hf_that_was_there_in_r2scan": "O at 2.00, O at 2.08, O at 2.13, O at 2.14, O at 2.14, O at 2.17 Å", "the_host_cells_atoms_by_number_of_bonds_in_r2scan": {"Hf": {"5": 2, "6": 14, "7": 4}, "La": {"5": 2, "6": 7, "7": 5, "8": 5, "9": 1}, "O": {"3": 24, "4": 44, "5": 2}}, "structure_before_relaxing_made_from_the_r2scan_host": {"lattice_angstrom": [[11.899, -0.365, -0.231], [-0.368, 11.691, 0.046], [-0.236, 0.042, 11.936]], "positions_angstrom": {"Hf1": [4.36, 4.83, 10.42], "Hf2": [-0.36, 4.42, 7.81], "Hf3": [10.73, 1.44, 4.86], "Hf4": [8.72, 1.17, 11.61], "Hf5": [6.65, 6.74, 0.29], "Hf6": [11.74, 10.72, 6.38], "Hf7": [5.4, 2.03, 7.09], "Hf8": [2.79, 7.73, 11.57], "Hf9": [5.61, 8.45, 5.95], "Hf10": [6.0, 10.25, 0.56], "Hf11": [6.5, 5.55, 7.18], "Hf12": [2.76, 11.02, 0.64], "Hf13": [8.7, 8.66, 7.18], "Hf14": [7.12, 3.21, 9.58], "Hf15": [0.74, 11.74, 2.92], "Hf16": [0.23, 8.79, 0.29], "Hf17": [10.09, 6.16, 1.78], "Hf18": [4.62, 1.49, 10.52], "Hf19": [5.5, 7.94, 9.35], "La20": [-0.14, 8.06, 8.84], "La21": [0.71, 4.79, 11.11], "La22": [3.4, 2.8, 1.83], "La23": [7.31, 3.71, 1.19], "La24": [11.99, 7.3, 4.8], "La25": [2.93, 6.33, 7.58], "La26": [9.12, 5.72, 10.31], "La27": [10.98, 2.93, 1.85], "La28": [7.02, 1.03, 3.57], "La29": [3.44, -0.05, 5.24], "La30": [1.87, 1.81, 8.21], "La31": [3.19, 10.28, 8.99], "La32": [7.8, 8.74, 3.3], "La33": [9.36, 0.71, 7.9], "La34": [5.45, 5.25, 4.05], "La35": [9.36, 4.45, 4.96], "La36": [8.66, 9.44, 10.55], "La37": [0.07, 0.48, 10.92], "La38": [1.88, 3.38, 5.0], "La39": [3.7, 8.69, 3.12], "O40": [1.29, 7.78, 7.06], "O41": [9.64, 0.12, 10.1], "O42": [6.62, 1.69, 10.95], "O43": [0.68, 1.42, 6.04], "O44": [7.0, 8.5, 1.05], "O45": [8.78, 3.09, 10.68], "O46": [7.85, 4.75, 8.45], "O47": [10.32, 2.72, 6.73], "O48": [5.09, 5.92, 8.73], "O49": [0.65, 10.6, 4.66], "O50": [2.71, 0.61, 10.42], "O51": [10.71, 8.88, 6.57], "O52": [8.85, 2.06, 4.51], "O53": [3.42, 2.11, 6.47], "O54": [6.28, 10.62, 2.55], "O55": [11.52, 3.2, 4.21], "O56": [5.49, 9.63, 10.47], "O57": [7.5, 9.18, 5.56], "O58": [4.84, 6.54, 6.11], "O59": [4.14, 9.15, 0.79], "O60": [2.59, 5.08, 9.62], "O61": [9.22, 4.46, 2.61], "O62": [2.23, 7.07, 4.05], "O63": [4.69, 6.82, 11.15], "O64": [7.81, 10.96, 0.09], "O65": [1.83, 11.06, 7.26], "O66": [4.22, 9.64, 5.16], "O67": [-0.05, 6.1, 2.98], "O68": [11.06, 9.44, 10.42], "O69": [7.27, 1.94, 8.03], "O70": [8.5, 1.77, 1.54], "O71": [8.41, 5.88, 0.6], "O72": [2.38, 1.5, 3.67], "O73": [8.27, 10.13, 8.27], "O74": [9.85, 11.44, 5.93], "O75": [7.48, 5.72, 5.44], "O76": [6.91, 7.59, 7.59], "O77": [1.32, 3.99, 1.63], "O78": [6.42, 4.71, 10.98], "O79": [11.2, 5.35, 9.08], "O80": [2.66, 5.85, 12.44], "O81": [10.92, 1.37, 0.15], "O82": [5.02, 3.19, 9.2], "O83": [7.24, 7.44, 10.39], "O84": [5.66, 3.89, 6.37], "O85": [4.77, 9.0, 7.75], "O86": [11.01, 5.53, 6.2], "O87": [10.32, 7.76, 0.46], "O88": [5.79, 7.75, 3.93], "O89": [1.85, 9.72, 11.23], "O90": [11.32, 0.68, 3.07], "O91": [0.34, 10.52, 1.32], "O92": [1.78, 7.91, 1.48], "O93": [3.21, 4.65, 3.4], "O94": [5.77, 2.87, 2.82], "O95": [1.49, 4.3, 7.12], "O96": [9.46, 7.66, 8.78], "O97": [2.02, 0.97, 1.05], "O98": [0.25, 3.07, 9.37], "O99": [-0.05, 0.22, 8.43], "O100": [5.94, 5.64, 1.81], "O101": [0.79, 7.34, 10.96], "O102": [4.95, 0.15, 0.26], "O103": [3.96, 3.14, 11.55], "O104": [9.7, 7.32, 3.42], "O105": [10.92, 4.94, 0.22], "O106": [3.21, 7.97, 9.54], "O107": [2.75, 10.79, 2.68], "O108": [4.66, 0.71, 8.61], "O109": [5.71, 0.85, 5.55], "Si110": [1.85, 5.92, 2.36]}}, "gap_in_hse06_ev": 5.45, "gap_in_r2scan_ev": 4.37, "levels": [{"charges": "+1/0", "above_valence_edge_in_hse06_ev": 0.71, "below_conduction_edge_in_hse06_ev": 4.74, "above_valence_edge_in_r2scan_ev": 0.02, "notes_on_hse06": ["Here the spin changes on the atoms beside the Si, and hardly on the Si itself."]}, {"charges": "0/−1", "above_valence_edge_in_hse06_ev": 4.58, "below_conduction_edge_in_hse06_ev": 0.87, "above_valence_edge_in_r2scan_ev": 3.78, "notes_on_hse06": ["Here a carrier lies mainly on the film's atoms beyond the defect's first neighbours at charge −1, in a trap that the film has anyway or that the defect made."]}, {"charges": "−1/−2", "above_valence_edge_in_hse06_ev": 4.2, "below_conduction_edge_in_hse06_ev": 1.25, "above_valence_edge_in_r2scan_ev": 3.6, "notes_on_hse06": ["Here a carrier lies mainly on the film's atoms beyond the defect's first neighbours at charge −1, in a trap that the film has anyway or that the defect made."]}, {"charges": "0/−2", "above_valence_edge_in_hse06_ev": 4.39, "below_conduction_edge_in_hse06_ev": 1.06, "above_valence_edge_in_r2scan_ev": 3.69}], "vertical_levels": [{"from_charge": "+1", "to_charge": "0", "above_valence_edge_in_hse06_ev": 2.9, "below_conduction_edge_in_hse06_ev": 2.55}, {"from_charge": "−2", "to_charge": "−1", "above_valence_edge_in_hse06_ev": 1.39, "below_conduction_edge_in_hse06_ev": 4.06}], "states_in_hse06": [{"charge": "+1", "unpaired_electrons": 1, "carriers": "on or beside the defect", "lowest_of_the_charges_tried_at_fermi_levels": "below 0.71 eV", "formation_energy_in_r2scan_ev": 2.36, "correction_included_in_hse06_ev": -0.13, "bonds_of_the_added_Si": "O at 1.65, O at 1.73, O at 1.76, O at 1.76, O at 1.77 Å", "atoms_with_most_spin": [{"atom": "O67", "spin": 0.54, "from_the_added_atom_angstrom": 1.8, "bonds": "Si at 1.76, Hf at 2.16, La at 3.17 Å"}, {"atom": "O62", "spin": 0.37, "from_the_added_atom_angstrom": 1.8, "bonds": "Si at 1.77, La at 2.50, La at 2.58 Å"}], "other_minima": [{"uncorrected_energy_over_this_in_hse06_ev": -0.28, "unpaired_electrons": 1, "carriers": "some trapped elsewhere in the film"}, {"uncorrected_energy_over_this_in_hse06_ev": -0.11, "unpaired_electrons": 1, "carriers": "some trapped elsewhere in the film"}], "unpaired_electrons_tried_in_either_method": [1], "starts": {"HSE06": 4, "r²SCAN": 16}, "largest_force_ev_per_angstrom": 0.054, "relaxed_positions_of_atoms_that_moved_over_0.15_angstrom": {"Hf12": [2.76, 10.74, 0.86], "La22": [3.48, 2.64, 1.85], "La24": [11.85, 7.38, 4.94], "La39": [3.52, 8.42, 3.11], "O45": [8.89, 2.98, 10.43], "O50": [2.64, 0.96, 10.2], "O54": [6.48, 10.65, 2.57], "O59": [4.29, 9.12, 0.89], "O60": [2.61, 5.2, 9.87], "O62": [1.82, 6.7, 3.73], "O63": [4.64, 6.72, 11.27], "O66": [4.02, 9.41, 5.15], "O67": [0.32, 6.16, 2.32], "O70": [8.67, 1.86, 1.48], "O77": [1.48, 4.09, 1.6], "O80": [2.63, 6.33, 13.15], "O81": [11.04, 1.47, 0.08], "O89": [1.96, 9.88, 11.06], "O91": [0.18, 10.67, 1.29], "O92": [1.91, 8.72, 1.33], "O97": [2.18, 0.84, 1.09], "O98": [0.23, 3.24, 9.34], "O100": [6.11, 5.62, 1.88], "O101": [0.82, 7.39, 11.11], "O103": [4.09, 3.18, 11.64], "O104": [9.87, 7.15, 3.47], "O107": [2.73, 10.69, 2.9], "O108": [4.82, 0.64, 8.67], "Si110": [1.97, 5.55, 2.39]}}, {"charge": "0", "unpaired_electrons": 0, "lowest_of_the_charges_tried_at_fermi_levels": "above 0.71 eV and below 4.39 eV", "formation_energy_in_r2scan_ev": 2.38, "bonds_of_the_added_Si": "O at 1.63, O at 1.63, O at 1.64, O at 1.65 Å", "unpaired_electrons_tried_in_either_method": [0], "starts": {"HSE06": 1, "r²SCAN": 20}, "largest_force_ev_per_angstrom": 0.031, "relaxed_positions_of_atoms_that_moved_over_0.15_angstrom": {"Hf2": [-0.46, 4.54, 7.65], "Hf6": [11.8, 10.82, 6.48], "Hf15": [0.7, 11.49, 2.99], "Hf16": [0.14, 8.89, 0.37], "La20": [0.03, 8.13, 8.92], "La21": [0.7, 4.86, 10.94], "La22": [3.0, 2.82, 1.54], "La24": [11.84, 7.42, 4.86], "La27": [10.97, 2.81, 1.67], "La30": [1.9, 2.05, 8.2], "La35": [9.28, 4.37, 4.81], "La36": [8.77, 9.55, 10.52], "La37": [0.04, 0.9, 10.93], "O40": [1.15, 7.59, 7.08], "O41": [9.59, 0.29, 10.02], "O47": [10.26, 2.8, 6.58], "O49": [0.76, 10.6, 4.85], "O50": [2.83, 0.47, 10.6], "O55": [11.52, 3.11, 4.01], "O56": [5.34, 9.63, 10.44], "O60": [2.67, 4.55, 9.23], "O61": [9.32, 4.41, 2.51], "O62": [2.19, 7.08, 4.25], "O63": [4.74, 6.96, 11.07], "O67": [0.17, 6.27, 2.83], "O68": [11.08, 9.82, 10.77], "O70": [8.31, 1.75, 1.53], "O75": [7.38, 5.59, 5.36], "O77": [1.07, 3.09, 0.55], "O79": [11.22, 5.51, 8.93], "O80": [2.81, 5.53, 11.71], "O81": [10.69, 1.03, 0.36], "O86": [10.83, 5.57, 6.01], "O87": [10.26, 7.62, 0.22], "O89": [1.79, 9.57, 11.5], "O90": [11.31, 0.5, 3.1], "O91": [0.2, 9.74, 2.13], "O92": [2.37, 7.26, 1.7], "O93": [2.51, 4.8, 2.97], "O94": [5.87, 3.09, 3.0], "O95": [1.36, 4.36, 6.91], "O96": [9.6, 7.83, 8.87], "O97": [1.69, 0.46, 1.03], "O98": [0.07, 3.16, 9.2], "O99": [0.03, 0.33, 8.49], "O101": [0.69, 7.33, 11.23], "O103": [4.08, 3.05, 11.6], "O106": [2.8, 7.86, 9.53], "Si110": [1.8, 6.29, 2.87]}}, {"charge": "−1", "unpaired_electrons": 1, "carriers": "some trapped elsewhere in the film", "formation_energy_in_r2scan_ev": 6.16, "correction_included_in_hse06_ev": 0.22, "bonds_of_the_added_Si": "O at 1.63, O at 1.63, O at 1.64, O at 1.64 Å", "atoms_with_most_spin": [{"atom": "La34", "spin": 0.28, "from_the_added_atom_angstrom": 4.2, "bonds": "O at 2.38, O at 2.41, O at 2.41, O at 2.53, O at 2.61, O at 2.73 Å"}, {"atom": "La38", "spin": 0.24, "from_the_added_atom_angstrom": 3.6, "bonds": "O at 2.32, O at 2.34, O at 2.38, O at 2.52, O at 2.56, O at 2.57 Å"}, {"atom": "La25", "spin": 0.1, "from_the_added_atom_angstrom": 4.8, "bonds": "O at 2.28, O at 2.39, O at 2.45, O at 2.49, O at 2.50, O at 2.79 Å"}], "other_minima": [{"uncorrected_energy_over_this_in_hse06_ev": 0.38, "unpaired_electrons": 1}], "unpaired_electrons_tried_in_either_method": [1], "starts": {"HSE06": 2, "r²SCAN": 25}, "largest_force_ev_per_angstrom": 0.015, "relaxed_positions_of_atoms_that_moved_over_0.15_angstrom": {"Hf2": [-0.5, 4.55, 7.59], "Hf4": [8.56, 1.13, 11.63], "Hf6": [11.8, 10.83, 6.47], "Hf15": [0.7, 11.48, 2.99], "Hf16": [0.11, 8.88, 0.36], "La20": [0.08, 8.12, 8.85], "La21": [0.65, 4.87, 10.87], "La22": [2.88, 2.79, 1.45], "La24": [11.82, 7.41, 4.81], "La25": [2.95, 6.12, 7.37], "La26": [9.17, 5.89, 10.29], "La27": [10.96, 2.85, 1.64], "La30": [1.87, 2.11, 8.17], "La33": [9.4, 0.85, 7.86], "La35": [9.23, 4.35, 4.77], "La36": [8.77, 9.57, 10.5], "La37": [0.03, 0.92, 10.94], "La38": [1.88, 3.36, 4.83], "O40": [1.16, 7.49, 7.0], "O41": [9.58, 0.31, 10.03], "O45": [8.72, 3.14, 10.83], "O47": [10.22, 2.81, 6.54], "O49": [0.76, 10.59, 4.84], "O50": [2.82, 0.49, 10.61], "O55": [11.49, 3.14, 3.98], "O56": [5.32, 9.63, 10.44], "O60": [2.66, 4.48, 9.17], "O61": [9.29, 4.42, 2.47], "O63": [4.7, 6.97, 11.03], "O67": [0.04, 6.43, 2.81], "O68": [11.06, 9.84, 10.8], "O70": [8.29, 1.76, 1.54], "O77": [1.0, 3.01, 0.34], "O79": [11.19, 5.53, 8.88], "O80": [2.75, 5.55, 11.62], "O81": [10.67, 1.02, 0.39], "O86": [10.79, 5.57, 5.94], "O87": [10.21, 7.65, 0.19], "O89": [1.76, 9.59, 11.49], "O90": [11.33, 0.51, 3.09], "O91": [0.16, 9.75, 2.12], "O92": [2.25, 7.3, 1.6], "O93": [2.14, 4.73, 2.68], "O94": [5.96, 3.09, 3.05], "O95": [1.31, 4.29, 6.87], "O96": [9.61, 7.86, 8.87], "O97": [1.7, 0.48, 1.04], "O98": [0.0, 3.18, 9.14], "O99": [0.03, 0.33, 8.49], "O101": [0.64, 7.35, 11.14], "O106": [2.76, 7.92, 9.49], "Si110": [1.66, 6.29, 2.75]}}, {"charge": "−2", "unpaired_electrons": 0, "carriers": "on or beside the defect", "lowest_of_the_charges_tried_at_fermi_levels": "above 4.39 eV", "formation_energy_in_r2scan_ev": 9.76, "correction_included_in_hse06_ev": 0.53, "bonds_of_the_added_Si": "O at 1.65, O at 1.68, O at 1.70, Hf at 2.93 Å", "other_minima": [{"uncorrected_energy_over_this_in_hse06_ev": 0.05, "unpaired_electrons": 0}], "unpaired_electrons_tried_in_either_method": [0, 2], "starts": {"HSE06": 2, "r²SCAN": 36}, "largest_force_ev_per_angstrom": 0.018, "relaxed_positions_of_atoms_that_moved_over_0.15_angstrom": {"Hf2": [-0.51, 4.6, 7.49], "Hf3": [10.79, 1.34, 4.75], "Hf4": [8.58, 1.09, 11.66], "Hf6": [11.79, 10.81, 6.49], "Hf12": [2.79, 10.8, 0.91], "Hf15": [0.72, 11.57, 3.05], "Hf17": [10.11, 6.25, 1.62], "La20": [-0.04, 8.21, 8.81], "La21": [0.66, 4.89, 10.77], "La22": [2.88, 3.06, 1.48], "La24": [11.68, 7.39, 4.87], "La26": [9.13, 5.86, 10.22], "La27": [11.15, 2.97, 1.57], "La30": [1.84, 2.13, 8.19], "La33": [9.46, 0.86, 7.88], "La35": [9.05, 4.16, 4.72], "La36": [8.83, 9.56, 10.51], "La37": [0.11, 0.92, 10.98], "La38": [1.92, 3.41, 4.78], "La39": [3.56, 8.45, 3.25], "O40": [1.1, 7.52, 7.02], "O41": [9.63, 0.27, 10.07], "O45": [8.7, 3.11, 10.9], "O47": [10.24, 2.79, 6.49], "O49": [0.68, 10.51, 4.8], "O50": [2.64, 0.92, 10.19], "O52": [8.86, 1.74, 4.52], "O55": [11.5, 3.05, 3.95], "O56": [5.24, 9.55, 10.52], "O59": [4.13, 8.99, 0.99], "O60": [2.68, 4.52, 9.23], "O61": [9.49, 4.5, 2.45], "O62": [1.75, 6.9, 3.94], "O64": [7.72, 10.85, -0.04], "O65": [1.86, 10.92, 7.33], "O66": [4.08, 9.5, 5.23], "O67": [1.34, 4.8, 2.31], "O68": [11.2, 9.71, 10.61], "O70": [8.17, 1.66, 1.54], "O72": [2.26, 1.41, 3.61], "O77": [0.98, 3.0, 0.15], "O79": [11.15, 5.56, 8.79], "O80": [2.78, 5.52, 11.7], "O81": [10.68, 1.05, 0.43], "O86": [10.68, 5.53, 5.83], "O87": [10.27, 7.78, 0.2], "O89": [1.95, 9.64, 11.34], "O90": [11.26, 0.39, 3.07], "O91": [0.67, 9.99, 1.75], "O92": [1.95, 7.41, 1.44], "O93": [3.73, 3.92, 3.47], "O94": [6.89, 3.43, 3.44], "O95": [1.34, 4.42, 6.83], "O96": [9.54, 7.85, 8.83], "O97": [1.93, 0.65, 1.08], "O98": [-0.05, 3.24, 9.05], "O102": [4.84, -0.01, 0.18], "O103": [4.18, 3.1, 11.69], "O104": [9.7, 7.43, 3.22], "O106": [3.02, 7.84, 9.47], "O107": [2.93, 10.69, 2.92], "O108": [4.82, 0.59, 8.64], "Si110": [1.06, 6.41, 2.48]}}]}